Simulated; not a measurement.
{"material": "Cu(001) on B-ended MgB₂(0001) (aluminium diboride structure)", "family": "metal films on borides", "design": {"metal": "Cu(001)", "substrate": "MgB2(0001):B"}, "interface": "Cu(001) on B-ended MgB₂(0001) (aluminium diboride structure)", "metal_structure": "fcc", "model": "A clean film on a clean face, at 0 K. It is strained to a common cell with at least six of its atoms to a layer, and never to a smaller one or a multiple of that, even where the two lattices match, so it usually meets the face at many different sites. The work of adhesion is the work to part them, or twice the metal's surface energy if that is less. The contact angle follows from it by the Young–Dupré equation.", "method": "r²SCAN+rVV10 with PAW at 450 eV, in the DFT code. The learned potential PET-MAD searched for the face's reconstruction and the film's placing, and DFT relaxed the lowest that it found, with the ceramic's lower half held and the film's outer layers rigid. There is no dipole correction. Each material's crystal and surface energy, and an insulator's band edges, were calculated once beforehand, and aren't among this design's timed runs.", "check_against_measurements": {"summary": "The work of adhesion was compared with published wetting, mostly read at second hand (Samsonov 1973, Passerone 2006 and 2007, and others). Nearly all is of liquid drops, whose works were divided by 0.78, the median ratio of the liquids' measured tensions to the calculated surface energies. On 18 pairs, changes were 1.21 J/m² off, against 1.36 for predicting none. All 18 were calculated to wet fully, though 13 were measured at over 90°, perhaps on oxidised faces. Each value is then twice the metal's surface energy, whatever the substrate. With one disputed pair, Cu on TiB₂, the method is no better than predicting no change. The height is unchecked. Those pairs are all on TiB₂, ZrB₂ and HfB₂, so the other borides are unchecked, as are films of Sb, Bi and compounds.", "properties": {"work of adhesion": {"bar": "missed, with an error in a change of 1.21 J/m² where at most 0.45 was allowed, and 55% of signs right where 80% were needed", "least_change_taken_as_resolved": "1.3 J/m²"}}}, "known_limit": "The work to part is the strained film's, while the metal's surface energy is the unstrained one. The contact angle, the cap on the work of adhesion and any interface energy therefore mix the two, and may be biased where the strain changes the film's area by over 5%, as it does in this cell. The size of that bias wasn't calculated.", "warnings": ["This face's ending names its highest atoms, or an ionic crystal's highest cation, which needn't make up its whole outer plane."], "work_of_adhesion_J_per_m2": 4.04, "work_to_part_J_per_m2": 4.06, "work_to_part_before_sides_relax_J_per_m2": 4.21, "work_to_part_by_PET_MAD_J_per_m2": 3.81, "given_back_as_sides_relax_J_per_m2": {"film": 0.14, "ceramic": 0.01}, "contact_angle_degrees": 0, "metal_surface_energy_J_per_m2": 2.02, "ceramic_surface_energy_mean_of_both_faces_J_per_m2": 2.31, "first_layer_above_highest_ceramic_atom_angstrom": 1.71, "first_layer_to_nearest_ceramic_atom": {"Cu–Mg": {"least_angstrom": 3.31, "mean_angstrom": 3.55, "film_atoms": 6, "film_atoms_near_the_least": 4, "near_means_within_angstrom": 0.35}, "Cu–B": {"least_angstrom": 2.11, "mean_angstrom": 2.17, "film_atoms": 6, "film_atoms_near_the_least": 6, "near_means_within_angstrom": 0.35}}, "in_the_top_angstrom_of_a_cell_of_the_bare_face": "2 B", "area_angstrom2": 40.7, "film_principal_strains": [0.0551, 0.0152], "angle_as_laid_between_film_shortest_in_plane_bond_and_face_shortest_repeat_degrees": 0.0, "k_mesh": [5, 3, 1], "crystals": ["MgB₂ is indexed in P6/mmm, with a = 3.067 Å, c = 3.504 Å, as DFT relaxed it. It started from the Crystallography Open Database's entry 1000026, which PET-MAD relaxed first."], "structure_relaxed_by_PET_MAD": {"cell_angstrom": [[-4.601, 2.657, 0.0], [-1.534, -7.97, 0.0], [0.0, 0.0, 26.564]], "elements": ["Mg", "Mg", "Mg", "Mg", "Mg", "B", "B", "B", "B", "B", "B", "B", "B", "B", "B", "Mg", "Mg", "Mg", "Mg", "Mg", "B", "B", "B", "B", "B", "B", "B", "B", "B", "B", "Mg", "Mg", "Mg", "Mg", "Mg", "B", "B", "B", "B", "B", "B", "B", "B", "B", "B", "Cu", "Cu", "Cu", "Cu", "Cu", "Cu", "Cu", "Cu", "Cu", "Cu", "Cu", "Cu", "Cu", "Cu", "Cu", "Cu", "Cu", "Cu", "Cu", "Cu", "Cu", "Cu", "Cu", "Cu"], "positions_angstrom": [[-3.067, -5.312, 5.5], [-1.533, -2.655, 5.5], [-4.601, -2.655, 5.5], [-6.134, -5.312, 5.5], [-3.067, 0.001, 5.5], [-1.536, -6.196, 7.184], [-4.603, -0.883, 7.184], [-3.069, -3.54, 7.184], [-4.603, -6.196, 7.184], [-1.536, -0.883, 7.184], [-4.599, -4.428, 7.185], [-3.065, -1.772, 7.185], [-1.531, -4.428, 7.185], [-3.065, -7.085, 7.185], [-4.599, 0.885, 7.185], [-3.068, -5.313, 8.928], [-1.534, -2.656, 8.928], [-4.601, -2.656, 8.928], [0.0, 0.0, 8.928], [-3.068, -0.0, 8.928], [-1.534, -6.201, 10.642], [-4.601, -0.887, 10.642], [-3.067, -3.544, 10.636], [-3.068, 1.769, 10.641], [-1.534, -0.887, 10.642], [-4.599, -4.432, 10.642], [-3.065, -1.774, 10.642], [-1.532, -4.43, 10.635], [-1.532, 0.882, 10.64], [-4.599, 0.882, 10.641], [-3.067, -5.318, 12.351], [-1.532, -2.66, 12.354], [-4.6, -2.66, 12.362], [-6.135, -5.319, 12.369], [-3.066, -0.003, 12.369], [-1.54, -6.199, 14.064], [-4.61, -0.888, 14.067], [-3.08, -3.542, 14.089], [-4.608, -6.19, 14.095], [-1.549, -0.893, 14.096], [-4.587, -4.44, 14.064], [-3.054, -1.787, 14.068], [-1.516, -4.445, 14.089], [-3.045, -7.093, 14.094], [-4.587, 0.862, 14.094], [-6.212, -0.157, 15.596], [-7.6, -2.558, 15.583], [-8.878, -4.783, 15.809], [-8.591, 1.033, 15.949], [-5.228, -3.769, 15.954], [-6.47, -5.927, 15.839], [-4.506, 0.198, 17.565], [-5.816, -1.996, 17.556], [-7.067, -4.223, 17.564], [-6.754, 1.496, 17.565], [-8.0, -0.735, 17.556], [-9.302, -2.933, 17.564], [-6.268, -0.257, 19.284], [-7.547, -2.471, 19.284], [-8.825, -4.685, 19.284], [-8.569, 1.071, 19.284], [-5.246, -3.799, 19.284], [-6.524, -6.013, 19.284], [-4.479, 0.186, 21.064], [-5.757, -2.028, 21.064], [-7.035, -4.242, 21.064], [-6.78, 1.514, 21.064], [-8.058, -0.7, 21.064], [-9.336, -2.914, 21.064]]}, "structure_relaxed_by_DFT": {"cell_angstrom": [[-4.601, 2.657, 0.0], [-1.534, -7.97, 0.0], [0.0, 0.0, 26.564]], "elements": ["Mg", "Mg", "Mg", "Mg", "Mg", "B", "B", "B", "B", "B", "B", "B", "B", "B", "B", "Mg", "Mg", "Mg", "Mg", "Mg", "B", "B", "B", "B", "B", "B", "B", "B", "B", "B", "Mg", "Mg", "Mg", "Mg", "Mg", "B", "B", "B", "B", "B", "B", "B", "B", "B", "B", "Cu", "Cu", "Cu", "Cu", "Cu", "Cu", "Cu", "Cu", "Cu", "Cu", "Cu", "Cu", "Cu", "Cu", "Cu", "Cu", "Cu", "Cu", "Cu", "Cu", "Cu", "Cu", "Cu", "Cu"], "positions_angstrom": [[-3.067, -5.312, 5.5], [-1.533, -2.655, 5.5], [-4.601, -2.655, 5.5], [-6.134, -5.312, 5.5], [-3.067, 0.001, 5.5], [-1.536, -6.196, 7.184], [-4.603, -0.883, 7.184], [-3.069, -3.54, 7.184], [-4.603, -6.196, 7.184], [-1.536, -0.883, 7.184], [-4.599, -4.428, 7.185], [-3.065, -1.772, 7.185], [-1.531, -4.428, 7.185], [-3.065, -7.085, 7.185], [-4.599, 0.885, 7.185], [-3.068, -5.313, 8.928], [-1.534, -2.656, 8.928], [-4.601, -2.656, 8.928], [0.0, 0.0, 8.928], [-3.068, 0.0, 8.928], [-1.542, -6.201, 10.667], [-4.609, -0.888, 10.667], [-3.074, -3.545, 10.662], [-3.074, 1.768, 10.664], [-1.541, -0.888, 10.664], [-4.593, -4.428, 10.667], [-3.059, -1.772, 10.666], [-1.526, -4.428, 10.662], [-1.526, 0.885, 10.663], [-4.594, 0.885, 10.664], [-3.066, -5.316, 12.399], [-1.533, -2.66, 12.399], [-4.6, -2.66, 12.413], [-6.135, -5.318, 12.409], [-3.064, -0.002, 12.407], [-1.56, -6.189, 14.146], [-4.624, -0.87, 14.145], [-3.096, -3.53, 14.162], [-4.625, -6.177, 14.157], [-1.567, -0.881, 14.155], [-4.573, -4.452, 14.146], [-3.035, -1.79, 14.145], [-1.501, -4.452, 14.162], [-3.029, -7.099, 14.156], [-4.573, 0.853, 14.154], [-6.232, -0.178, 15.72], [-7.589, -2.537, 15.711], [-8.887, -4.787, 15.863], [-8.6, 1.029, 16.016], [-5.235, -3.769, 16.03], [-6.477, -5.918, 15.887], [-4.513, 0.204, 17.609], [-5.825, -1.992, 17.608], [-7.079, -4.225, 17.609], [-6.757, 1.498, 17.609], [-8.002, -0.738, 17.607], [-9.308, -2.94, 17.608], [-6.275, -0.259, 19.301], [-7.553, -2.473, 19.301], [-8.831, -4.686, 19.301], [-8.575, 1.069, 19.301], [-5.252, -3.801, 19.301], [-6.53, -6.015, 19.301], [-4.485, 0.184, 21.081], [-5.763, -2.03, 21.081], [-7.042, -4.244, 21.081], [-6.786, 1.512, 21.081], [-8.064, -0.702, 21.081], [-9.342, -2.916, 21.081]]}, "work_of_adhesion_is_capped": "The calculated work to part is larger than the metal's own work of cohesion, so the work of adhesion is the latter. The work to part is the interface's, and a margin of under about 0.1 J/m² doesn't settle which would break first.", "run_times": ["search of a film's placings with PET-MAD (69 atoms): 47 s on 16 vCPUs (AMD EPYC).", "r²SCAN+rVV10 relaxation of a slab, 5 runs (24 to 69 atoms): 52 to 153 s each on 16 vCPUs (Intel Xeon)."]}